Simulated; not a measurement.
{"formula": "C11H11Br2NO5", "space_group": "P-1", "property": "electric field gradients and quadrupole couplings", "method": {"name": "r²SCAN+rVV10", "program": "dft", "known_error": "In our tests on 74 crystals, 83 quadrupole couplings of various elements lay typically 10% from the measured ones, and within 25% four times in five, though small ones can be far off."}, "notes": ["The gradients are for atoms at rest. Vzz is the tensor's principal value of largest size. A coupling is the size of eQVzz/h, for the isotope's tabulated quadrupole moment Q (Stone, IAEA, INDC(NDS)-0833, 2021). A site's number counts its element's sites in the structure's order.", "Our tests had no ²H, and no ¹⁴N in a molecule. Where water or a CH₃, NH₃ or NH₄ group turns, a measured coupling is an average, and can be far smaller.", "The remaining notes are on the crystal's structure and ground state.", "In a crystal of molecules, the gap in r²SCAN+rVV10 was typically 35 to 45% narrower than by G₀W₀ in our tests."], "caution": "Some of these results are doubtful; see the notes after them.", "values": {"sites": {"C1": {"Vzz_1e21_V_per_m2": 4.68, "asymmetry": 0.01}, "C2": {"Vzz_1e21_V_per_m2": -2.13, "asymmetry": 0.94}, "C3": {"Vzz_1e21_V_per_m2": -3.1, "asymmetry": 0.82}, "C4": {"Vzz_1e21_V_per_m2": 4.17, "asymmetry": 0.1}, "C5": {"Vzz_1e21_V_per_m2": 2.77, "asymmetry": 0.68}, "C6": {"Vzz_1e21_V_per_m2": 1.95, "asymmetry": 0.77}, "C7": {"Vzz_1e21_V_per_m2": 2.87, "asymmetry": 0.92}, "C8": {"Vzz_1e21_V_per_m2": 1.44, "asymmetry": 0.65}, "C9": {"Vzz_1e21_V_per_m2": 1.8, "asymmetry": 0.24}, "C10": {"Vzz_1e21_V_per_m2": 2.94, "asymmetry": 0.95}, "C11": {"Vzz_1e21_V_per_m2": 5.22, "asymmetry": 0.02}, "H1": {"Vzz_1e21_V_per_m2": 2.69, "asymmetry": 0.09, "isotope": "2H", "quadrupole_coupling_size_MHz": 0.186, "highest_NQR_line_MHz": 0.144}, "H2": {"Vzz_1e21_V_per_m2": 2.76, "asymmetry": 0.09, "isotope": "2H", "quadrupole_coupling_size_MHz": 0.19, "highest_NQR_line_MHz": 0.147}, "H3": {"Vzz_1e21_V_per_m2": 2.69, "asymmetry": 0.09, "isotope": "2H", "quadrupole_coupling_size_MHz": 0.186, "highest_NQR_line_MHz": 0.144}, "H4": {"Vzz_1e21_V_per_m2": 2.77, "asymmetry": 0.04, "isotope": "2H", "quadrupole_coupling_size_MHz": 0.192, "highest_NQR_line_MHz": 0.146}, "H5": {"Vzz_1e21_V_per_m2": 3.47, "asymmetry": 0.15, "isotope": "2H", "quadrupole_coupling_size_MHz": 0.24, "highest_NQR_line_MHz": 0.189}, "H6": {"Vzz_1e21_V_per_m2": 2.5, "asymmetry": 0.03, "isotope": "2H", "quadrupole_coupling_size_MHz": 0.173, "highest_NQR_line_MHz": 0.131}, "H7": {"Vzz_1e21_V_per_m2": 2.82, "asymmetry": 0.07, "isotope": "2H", "quadrupole_coupling_size_MHz": 0.195, "highest_NQR_line_MHz": 0.149}, "H8": {"Vzz_1e21_V_per_m2": 2.71, "asymmetry": 0.08, "isotope": "2H", "quadrupole_coupling_size_MHz": 0.187, "highest_NQR_line_MHz": 0.144}, "H9": {"Vzz_1e21_V_per_m2": 2.61, "asymmetry": 0.03, "isotope": "2H", "quadrupole_coupling_size_MHz": 0.18, "highest_NQR_line_MHz": 0.137}, "H10": {"Vzz_1e21_V_per_m2": 2.82, "asymmetry": 0.08, "isotope": "2H", "quadrupole_coupling_size_MHz": 0.195, "highest_NQR_line_MHz": 0.15}, "H11": {"Vzz_1e21_V_per_m2": 2.75, "asymmetry": 0.09, "isotope": "2H", "quadrupole_coupling_size_MHz": 0.19, "highest_NQR_line_MHz": 0.147}, "O1": {"Vzz_1e21_V_per_m2": 20.8, "asymmetry": 0.76, "isotope": "17O", "quadrupole_coupling_size_MHz": 12.9, "highest_NQR_line_MHz": 3.54}, "O2": {"Vzz_1e21_V_per_m2": -20.0, "asymmetry": 0.86, "isotope": "17O", "quadrupole_coupling_size_MHz": 12.4, "highest_NQR_line_MHz": 3.35}, "O3": {"Vzz_1e21_V_per_m2": -16.6, "asymmetry": 1.0, "isotope": "17O", "quadrupole_coupling_size_MHz": 10.3, "highest_NQR_line_MHz": 2.72}, "O4": {"Vzz_1e21_V_per_m2": -14.4, "asymmetry": 0.1, "isotope": "17O", "quadrupole_coupling_size_MHz": 8.89, "highest_NQR_line_MHz": 2.66}, "O5": {"Vzz_1e21_V_per_m2": 15.1, "asymmetry": 0.27, "isotope": "17O", "quadrupole_coupling_size_MHz": 9.33, "highest_NQR_line_MHz": 2.76}, "N": {"Vzz_1e21_V_per_m2": -11.5, "asymmetry": 0.48, "isotope": "14N", "quadrupole_coupling_size_MHz": 5.69, "highest_NQR_line_MHz": 4.95}, "Br1": {"Vzz_1e21_V_per_m2": 76.5, "asymmetry": 0.08, "Vzz_axis": "towards a neighbouring C", "isotope": "79Br", "quadrupole_coupling_size_MHz": 571, "highest_NQR_line_MHz": 286}, "Br2": {"Vzz_1e21_V_per_m2": 77.3, "asymmetry": 0.21, "Vzz_axis": "towards a neighbouring C", "isotope": "79Br", "quadrupole_coupling_size_MHz": 577, "highest_NQR_line_MHz": 291}}}, "structure": {"cell": {"a": 6.376, "b": 10.411, "c": 10.999, "alpha": 64.72, "beta": 78.6, "gamma": 79.47}, "sites": [["C", "2i", -0.0189, 0.0126, 0.3223], ["C", "2i", 0.0911, 0.1972, 0.6833], ["C", "2i", 0.0885, 0.6913, 0.3631], ["C", "2i", 0.0937, 0.6261, 0.1748], ["C", "2i", 0.1464, 0.3178, 0.8264], ["C", "2i", 0.1717, 0.6025, 0.3029], ["C", "2i", 0.1988, 0.2009, 0.7752], ["C", "2i", 0.2377, 0.7146, 0.0467], ["C", "2i", 0.2769, 0.6218, 0.9708], ["C", "2i", 0.3906, 0.6524, 0.8326], ["C", "2i", 0.4158, 0.1792, 0.3542], ["H", "2i", 0.0232, 0.9255, 0.7865], ["H", "2i", 0.0831, 0.9199, 0.6228], ["H", "2i", 0.147, 0.9697, 0.3406], ["H", "2i", 0.1569, 0.8201, 0.9915], ["H", "2i", 0.2144, 0.3528, 0.9743], ["H", "2i", 0.2365, 0.4074, 0.7549], ["H", "2i", 0.3071, 0.5225, 0.3351], ["H", "2i", 0.2593, 0.2429, 0.3492], ["H", "2i", 0.3899, 0.729, 0.0688], ["H", "2i", 0.3996, 0.0668, 0.3874], ["H", "2i", 0.5029, 0.1944, 0.4219], ["O", "2i", 0.1105, 0.4862, 0.1644], ["O", "2i", 0.1538, 0.1009, 0.6263], ["O", "2i", 0.2048, 0.2694, 0.9569], ["O", "2i", 0.4128, 0.5725, 0.7754], ["O", "2i", 0.4644, 0.7791, 0.7801], ["N", "2i", 0.2097, 0.4986, 0.0389], ["Br", "2i", 0.2016, 0.6723, 0.5178], ["Br", "2i", 0.4447, 0.0728, 0.8282]], "relaxed_in": "r²SCAN+rVV10", "starting_structure": "a measured one from the Crystallography Open Database"}, "ground_state": {"method": "r²SCAN+rVV10", "program": "dft", "energy_above_hull_meV_per_atom": 393, "magnetic_order": "none"}, "notes_on_the_results": {"notes": ["By Löwdin's projections, Br1's p orbital along the axis of Vzz holds 1.18 electrons, and the two across it 1.94 each on average; Br2's p orbital along the axis of Vzz holds 1.18 electrons, and the two across it 1.93 each on average. These counts move charge from anions to cations, so they compare only between sites with like neighbours, and to about 0.03 electron. In our tests such counts followed large changes of a gradient, but not always those of about 10%.", "Where the asymmetry is near 1, Vzz's sign and axis say little.", "The remaining notes are on the crystal's structure and ground state.", "Its volume ends 6% smaller than in the measured structure from which it began. The calculation leaves out thermal and zero-point expansion."]}, "run_times": {"this_property": ["r²SCAN+rVV10 single point with electric field gradients (60 atoms, 72 k-points): 28 s on 16 vCPUs (AMD EPYC).", "r²SCAN+rVV10 single point (60 atoms, 72 k-points): 41 s on 16 vCPUs (AMD EPYC).", "Together these used 18 vCPU-minutes."]}}